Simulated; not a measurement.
{"formula": "Sr2VN3", "space_group": "C2/c", "property": "point defect", "of": {"defect": "V vacancy"}, "method": {"name": "HSE06 supercell at one k-point, with the atoms held where r²SCAN left them after a search in PBEsol, and corrected for its size", "program": "VASP 6.6.1, with our DFT code for the band gap and the permittivities, and pydefect 0.10.1 for the correction", "known_error": "This sort of defect wasn't checked systematically, but donors' levels deeper than 0.1 eV were 0.3 eV from measured ones on average, and anion vacancies' 0.5 eV."}, "notes": ["Charges from +3 to −5 were calculated, in a supercell of 72 atoms whose images lie 10.2 Å apart. There, at one mean-value k-point, away from Γ, VASP relaxed 82 defect structures with PBEsol, and then, with r²SCAN, the best at each charge that the defect held. A relaxation stops, often at its first step in the second functional, once it is predicted to gain under 4 meV more in the first or 8 meV in the second, and that gain is counted. One that runs out of steps may have up to 50 meV left. The size correction (after Kumagai and Oba) uses a static permittivity of 15 to 25 by axis.", "The remaining notes are on the crystal's structure and ground state.", "The gap in r²SCAN is typically 20 to 30% too narrow, by our tests."], "caution": "Some of these results are doubtful; see the notes after them.", "values": {"host_band_gap_eV": 2.54, "stable_charges": null, "transition_levels": [{"charges": "+3/+1", "above_valence_band_eV": 0.87, "below_conduction_band_eV": 1.66}, {"charges": "+1/0", "above_valence_band_eV": 1.79, "below_conduction_band_eV": 0.75}, {"charges": "0/-2", "above_valence_band_eV": null, "below_conduction_band_eV": null}]}, "structure": {"cell": {"a": 5.703, "b": 10.987, "c": 12.296, "beta": 90.75}, "sites": [["Sr", "8f", 0.2456, 0.1109, 0.4228], ["Sr", "8f", 0.2464, 0.1973, 0.8539], ["V", "8f", 0.2449, 0.4978, 0.3359], ["N", "4e", 0, 0.0237, 0.25], ["N", "4e", 0, 0.5516, 0.25], ["N", "8f", 0.2239, 0.3399, 0.3666], ["N", "8f", 0.2394, 0.0894, 0.0467]], "relaxed_in": "r²SCAN", "starting_structure": "a calculated one from the Materials Project"}, "ground_state": {"method": "r²SCAN", "program": "our DFT code", "energy_above_hull_meV_per_atom": 0, "magnetic_order": "none"}, "notes_on_the_results": {"notes": ["VASP then ran HSE06 on nine of the defect's structures and on the perfect cell, with the atoms held. Those are the states that were stable in r²SCAN or might become so, and the hybrid hasn't tested any other charge. The valence-band top is the perfect cell's highest level, moved by r²SCAN's step from its k-point to the true top, and the gap of 2.5 eV is HSE06's by our DFT code.", "At a charge of −1 it was run only without spin, between two states that have spin. So a lower state there may have been missed, and the level that skips it isn't settled.", "As the Fermi level rises through the gap, the defect's charge seems to go from +3 to +1, then 0, then −2. (+3/+1) lies 0.87 eV above the valence-band top and 1.66 eV below the conduction-band bottom. It takes more than one electron at once (negative U), and there the charge +2 lies 0.38 eV higher. (+1/0) lies 1.79 eV above the valence-band top and 0.75 eV below the conduction-band bottom. (0/−2) isn't settled, and came out 2.26 eV above the valence-band top and 0.28 eV below the conduction-band bottom. It takes more than one electron at once (negative U), and there the charge −1 lies 0.11 eV higher.", "Counting from the valence-band top, the study from r²SCAN's energies, in the same gap, has (+3/+1) at 0.78 eV; (+1/0) at 1.71 eV; (0/−2) at 2.22 eV; (−2/−3) at 2.36 eV.", "At a charge of −2, with one unpaired electron and 72% of the atoms' spin on two N, one N atom nearby moves 1.8 Å, into the empty site, and then has 1 N at 1.28 Å. At a charge of 0, with one unpaired electron and 85% of the atoms' spin on two N, one N atom nearby moves 2.0 Å, into the empty site, and then has 1 N at 1.19 Å. At a charge of +1, one N atom nearby moves 2.0 Å, into the empty site, and then has 2 N at 1.30 to 1.36 Å. At a charge of +3, one N atom nearby moves 2.4 Å, into the empty site, and then has 3 N at 1.30 to 1.38 Å.", "At a charge of −2, HSE06 leaves a force of 1.0 eV/Å, net of any in the perfect cell, on an atom, so that state might gain up to some tenths of an eV by relaxing.", "At a charge of −3 or above, the vacancy's holes can bond the anions around it in many ways. So further starting structures brought those anions together, or moved one towards the empty site. The most promising new structures, if any, were also relaxed in r²SCAN, and count where it finds them clearly lower. A still lower one isn't ruled out. That near the conduction-band bottom, and at so high a charge, (0/−2) may not lie in the gap at all, given the error of the correction for the cell's size.", "At a charge of +3 it has in effect become N on V's site beside a vacancy of N. No barrier to that change was calculated, so a plain vacancy may persist, with other levels. Only the nearest neighbours are listed, so longer bonds may be left out.", "HSE06 often makes so wide a gap too narrow, by a few tenths of an eV or, in the widest, by over 2 eV, so levels may lie further from one edge or both than is given, and one just inside the true gap may be missed."]}, "run_times": {"this_property": ["Our DFT code, r²SCAN single point (24 atoms, 30 k-points): 16 s on 4 vCPUs (AMD EPYC).", "Our DFT code, HSE06 single point with band energies (24 atoms, 30 k-points, bands at 5 k-points): 4.6 min on 16 vCPUs (AMD EPYC).", "Our DFT code, r²SCAN single point with band energies (24 atoms, 75 k-points, bands at 4 k-points): 12 s on 16 vCPUs (AMD EPYC).", "Our DFT code, r²SCAN DFPT Γ-point phonons, permittivity and Born charges with their ground state (24 atoms, 48 k-points, further k-points of its own for the field's response): 99 s on 16 vCPUs (AMD EPYC).", "pydefect, finite-size charge corrections, 105 runs: 1 to 4 s each on 4 vCPUs, summing to 4.3 min.", "Its runs, timed or not, include those on the perfect crystal, and the semilocal search for the defect's structures."]}}